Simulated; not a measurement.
{"material": "Al(111) on PbWO₄(101) (scheelite structure)", "family": "metal films on ceramics with which they would react", "design": {"metal": "Al(111)", "substrate": "PbWO4(101)"}, "interface": "Al(111) on PbWO₄(101) (scheelite structure)", "metal_structure": "fcc", "model": "A clean film on a clean face, at 0 K. It is strained to a common cell with at least six of its atoms to a layer, and never to a smaller one or a multiple of that, even where the two lattices match, so it usually meets the face at many different sites. The work of adhesion is the work to part them, or twice the metal's surface energy if that is less. The contact angle follows from it by the Young–Dupré equation.", "method": "r²SCAN+rVV10 with PAW at 450 eV, in the DFT code. The learned potential PET-MAD searched for the face's reconstruction and the film's placing, and DFT relaxed the lowest that it found, with the ceramic's lower half held and the film's outer layers rigid. There is no dipole correction. Each material's crystal and surface energy, and an insulator's band edges, were calculated once beforehand, and aren't among this design's timed runs.", "check_against_measurements": {"summary": "This method failed its check. On 45 pairs that would react, changes in the work of adhesion were 1.3 J/m² from those of liquid drops, mostly read at second hand, where 0.45 was allowed and predicting none gives 0.94. Under half of the large changes had the right sign. The drops' works were divided by 0.78, for temperature. A real drop lies on the products of its reaction, while this film lies on the unreacted crystal. The angle was not scored, and the height and any barrier are unchecked.", "properties": {}}, "warnings": ["There is no Hubbard U, and no spin unless the metal is a magnet, so electrons that pass to the oxide's cations are poorly described.", "There is no spin–orbit coupling, which weakens the bonds of metallic bismuth, and lowers the conduction edge of a compound of lead or bismuth."], "work_of_adhesion_J_per_m2": 0.58, "work_to_part_J_per_m2": 0.58, "work_to_part_before_sides_relax_J_per_m2": 1.04, "work_to_part_by_PET_MAD_J_per_m2": 0.53, "given_back_as_sides_relax_J_per_m2": {"film": 0.17, "ceramic": 0.28}, "contact_angle_degrees": 116, "metal_surface_energy_J_per_m2": 1.03, "ceramic_surface_energy_mean_of_both_faces_J_per_m2": 0.5, "first_layer_above_highest_ceramic_atom_angstrom": 2.36, "first_layer_to_nearest_ceramic_atom": {"Al–Pb": {"least_angstrom": 3.05, "mean_angstrom": 3.66, "film_atoms": 16, "film_atoms_near_the_least": 6, "near_means_within_angstrom": 0.35}, "Al–O": {"least_angstrom": 1.83, "mean_angstrom": 3.31, "film_atoms": 16, "film_atoms_near_the_least": 3, "near_means_within_angstrom": 0.35}, "Al–W": {"least_angstrom": 3.41, "mean_angstrom": 4.52, "film_atoms": 16, "film_atoms_near_the_least": 3, "near_means_within_angstrom": 0.35}}, "in_the_top_angstrom_of_a_cell_of_the_bare_face": "3 O and 1 Pb", "area_angstrom2": 107.3, "film_principal_strains": [0.0069, -0.0336], "angle_as_laid_between_film_shortest_in_plane_bond_and_face_shortest_repeat_degrees": 0.0, "k_mesh": [5, 2, 1], "electron_barrier_with_HSE06_edges_eV": 1.5, "ceramic_HSE06_gap_on_its_mesh_eV": 4.36, "barrier_range_over_the_middle_atoms_eV": 0.47, "barrier_definition": "The bulk's HSE06 conduction edge, lined up on the electrostatic potential at the slab's middle atoms, less the slab's r²SCAN+rVV10 Fermi level. The range is the span of those atoms' line-ups. That span is between single sites of a thin, relaxed slab, and isn't the mean's error. In 173 test designs the innermost atoms alone moved the mean by at most about 0.25 eV.", "bulk_HSE06_and_r2SCAN_edges_seconds_on_16_CPUs": 376, "crystals": ["PbWO₄ is indexed in I41/a, with a = 5.452 Å, c = 11.933 Å, as DFT relaxed it. It started from the Crystallography Open Database's entry 9009813, which PET-MAD relaxed first."], "structure_relaxed_by_PET_MAD": {"cell_angstrom": [[2.092, 5.035, 0.0], [-19.218, 5.035, 0.0], [0.0, 0.0, 29.525]], "elements": ["Pb", "Pb", "Pb", "O", "O", "O", "O", "O", "O", "O", "O", "O", "W", "W", "W", "O", "O", "O", "O", "O", "O", "W", "W", "W", "O", "O", "O", "O", "O", "O", "O", "O", "O", "Pb", "Pb", "Pb", "Pb", "Pb", "Pb", "O", "O", "O", "O", "O", "O", "O", "O", "O", "W", "W", "W", "O", "O", "O", "O", "O", "O", "W", "W", "W", "O", "O", "O", "O", "O", "O", "O", "O", "O", "Pb", "Pb", "Pb", "Al", "Al", "Al", "Al", "Al", "Al", "Al", "Al", "Al", "Al", "Al", "Al", "Al", "Al", "Al", "Al", "Al", "Al", "Al", "Al", "Al", "Al", "Al", "Al", "Al", "Al", "Al", "Al", "Al", "Al", "Al", "Al", "Al", "Al", "Al", "Al", "Al", "Al", "Al", "Al", "Al", "Al", "Al", "Al", "Al", "Al", "Al", "Al", "Al", "Al", "Al", "Al", "Al", "Al", "Al", "Al", "Al", "Al", "Al", "Al", "Al", "Al", "Al", "Al"], "positions_angstrom": [[-4.394, 4.64, 5.634], [-11.497, 4.64, 5.634], [-16.508, 9.675, 5.634], [0.214, 3.898, 5.5], [-6.89, 3.898, 5.5], [-13.993, 3.898, 5.5], [-2.516, 3.131, 6.036], [-9.619, 3.131, 6.036], [-14.631, 8.166, 6.036], [-2.346, 5.927, 6.412], [-9.449, 5.927, 6.412], [-16.553, 5.927, 6.412], [-0.858, 3.158, 6.676], [-7.962, 3.158, 6.676], [-12.973, 8.193, 6.676], [-0.282, 1.444, 6.914], [-5.293, 6.478, 6.914], [-12.396, 6.478, 6.914], [-4.953, 3.486, 7.589], [-12.057, 3.486, 7.589], [-17.068, 8.52, 7.589], [-4.372, 1.792, 7.921], [-9.384, 6.827, 7.921], [-16.487, 6.827, 7.921], [-0.746, 4.036, 8.24], [-7.85, 4.036, 8.24], [-14.953, 4.036, 8.24], [-2.745, 1.899, 8.644], [-7.756, 6.934, 8.644], [-14.86, 6.934, 8.644], [-3.301, 5.908, 9.067], [-10.404, 5.908, 9.067], [-17.508, 5.908, 9.067], [-0.826, 0.343, 9.182], [-5.837, 5.378, 9.182], [-12.941, 5.378, 9.182], [-2.209, 3.949, 10.31], [-9.302, 3.912, 10.317], [-14.335, 8.889, 10.32], [-4.762, 3.36, 10.557], [-11.845, 3.26, 10.576], [-16.841, 8.276, 10.567], [-0.316, 2.254, 10.878], [-7.364, 2.332, 10.85], [-12.436, 7.289, 10.97], [-0.304, 5.172, 11.548], [-7.325, 5.26, 11.432], [-14.447, 5.106, 11.481], [-5.8, 2.516, 11.722], [-10.81, 7.418, 11.704], [-17.925, 7.354, 11.639], [-2.82, 6.026, 12.146], [-10.199, 5.771, 12.093], [-17.37, 5.676, 12.029], [-2.709, 2.859, 12.643], [-9.786, 2.668, 12.808], [-15.085, 7.505, 12.89], [-2.444, 1.136, 13.015], [-6.958, 6.097, 12.956], [-14.414, 5.875, 13.079], [1.223, 3.2, 13.177], [-5.8, 3.647, 13.112], [-10.785, 8.359, 13.221], [-0.822, 1.062, 13.683], [-5.23, 6.38, 13.296], [-12.764, 6.089, 13.667], [-1.39, 5.73, 14.488], [-7.665, 5.369, 14.466], [-15.363, 4.941, 14.349], [-3.796, 4.606, 14.057], [-10.991, 4.51, 14.063], [-16.189, 9.494, 13.982], [-1.49, 5.964, 16.307], [-0.491, 8.496, 17.082], [-3.322, 8.19, 16.997], [-6.147, 7.858, 17.056], [-2.306, 10.721, 17.039], [-5.176, 10.355, 16.253], [-7.855, 10.135, 17.146], [-10.649, 9.912, 17.074], [-13.299, 9.703, 16.157], [-8.89, 7.576, 17.08], [-9.574, 12.461, 17.011], [-12.296, 12.193, 17.036], [-15.072, 11.809, 17.041], [1.28, 6.36, 17.047], [-13.96, 14.332, 17.13], [2.353, 8.888, 17.085], [-0.038, 5.424, 19.381], [1.025, 7.929, 19.378], [-1.786, 7.599, 19.37], [-4.572, 7.284, 19.336], [-0.718, 10.138, 19.365], [-3.54, 9.808, 19.367], [-6.291, 9.504, 19.39], [-9.108, 9.208, 19.418], [-11.899, 8.925, 19.377], [-5.268, 12.005, 19.393], [-8.062, 11.731, 19.405], [-10.842, 11.446, 19.363], [-13.637, 11.087, 19.351], [-16.432, 10.794, 19.397], [-12.578, 13.622, 19.419], [-15.386, 13.307, 19.411], [1.468, 4.81, 21.722], [2.514, 7.327, 21.722], [-0.28, 7.012, 21.722], [-3.075, 6.698, 21.722], [0.766, 9.53, 21.722], [-2.029, 9.215, 21.722], [-4.823, 8.901, 21.722], [-7.618, 8.586, 21.722], [-10.413, 8.271, 21.722], [-3.777, 11.418, 21.722], [-6.572, 11.103, 21.722], [-9.366, 10.789, 21.722], [-12.161, 10.474, 21.722], [-14.956, 10.159, 21.722], [-11.115, 12.991, 21.722], [-13.909, 12.677, 21.722], [-1.561, 6.068, 24.025], [-0.514, 8.586, 24.025], [-3.309, 8.271, 24.025], [-6.104, 7.956, 24.025], [-2.263, 10.789, 24.025], [-5.057, 10.474, 24.025], [-7.852, 10.159, 24.025], [-10.647, 9.845, 24.025], [-13.441, 9.53, 24.025], [-8.898, 7.642, 24.025], [-9.6, 12.362, 24.025], [-12.395, 12.047, 24.025], [-15.19, 11.733, 24.025], [1.234, 6.383, 24.025], [-14.143, 14.25, 24.025], [2.28, 8.9, 24.025]]}, "structure_relaxed_by_DFT": {"cell_angstrom": [[2.092, 5.035, 0.0], [-19.218, 5.035, 0.0], [0.0, 0.0, 29.525]], "elements": ["Pb", "Pb", "Pb", "O", "O", "O", "O", "O", "O", "O", "O", "O", "W", "W", "W", "O", "O", "O", "O", "O", "O", "W", "W", "W", "O", "O", "O", "O", "O", "O", "O", "O", "O", "Pb", "Pb", "Pb", "Pb", "Pb", "Pb", "O", "O", "O", "O", "O", "O", "O", "O", "O", "W", "W", "W", "O", "O", "O", "O", "O", "O", "W", "W", "W", "O", "O", "O", "O", "O", "O", "O", "O", "O", "Pb", "Pb", "Pb", "Al", "Al", "Al", "Al", "Al", "Al", "Al", "Al", "Al", "Al", "Al", "Al", "Al", "Al", "Al", "Al", "Al", "Al", "Al", "Al", "Al", "Al", "Al", "Al", "Al", "Al", "Al", "Al", "Al", "Al", "Al", "Al", "Al", "Al", "Al", "Al", "Al", "Al", "Al", "Al", "Al", "Al", "Al", "Al", "Al", "Al", "Al", "Al", "Al", "Al", "Al", "Al", "Al", "Al", "Al", "Al", "Al", "Al", "Al", "Al", "Al", "Al", "Al", "Al"], "positions_angstrom": [[-4.394, 4.64, 5.634], [-11.497, 4.64, 5.634], [-16.508, 9.675, 5.634], [0.214, 3.898, 5.5], [-6.89, 3.898, 5.5], [-13.993, 3.898, 5.5], [-2.516, 3.131, 6.036], [-9.619, 3.131, 6.036], [-14.631, 8.166, 6.036], [-2.346, 5.927, 6.412], [-9.449, 5.927, 6.412], [-16.553, 5.927, 6.412], [-0.858, 3.158, 6.676], [-7.962, 3.158, 6.676], [-12.973, 8.193, 6.676], [-0.282, 1.444, 6.914], [-5.293, 6.478, 6.914], [-12.396, 6.478, 6.914], [-4.953, 3.486, 7.589], [-12.057, 3.486, 7.589], [-17.068, 8.52, 7.589], [-4.372, 1.792, 7.921], [-9.384, 6.827, 7.921], [-16.487, 6.827, 7.921], [-0.746, 4.036, 8.24], [-7.85, 4.036, 8.24], [-14.953, 4.036, 8.24], [-2.745, 1.899, 8.644], [-7.756, 6.934, 8.644], [-14.86, 6.934, 8.644], [-3.301, 5.908, 9.067], [-10.404, 5.908, 9.067], [-17.508, 5.908, 9.067], [-0.826, 0.343, 9.182], [-5.837, 5.378, 9.182], [-12.941, 5.378, 9.182], [-2.227, 3.964, 10.412], [-9.308, 3.918, 10.426], [-14.348, 8.871, 10.411], [-4.773, 3.395, 10.546], [-11.866, 3.286, 10.555], [-16.874, 8.328, 10.536], [-0.324, 2.221, 10.874], [-7.364, 2.315, 10.799], [-12.45, 7.245, 10.919], [-0.277, 5.109, 11.53], [-7.323, 5.196, 11.408], [-14.442, 5.049, 11.421], [-5.805, 2.498, 11.696], [-10.826, 7.41, 11.673], [-17.924, 7.37, 11.623], [-2.808, 6.011, 12.052], [-10.155, 5.788, 12.043], [-17.299, 5.712, 11.969], [-2.663, 2.818, 12.601], [-9.75, 2.654, 12.738], [-15.038, 7.508, 12.772], [-2.383, 1.104, 12.988], [-6.951, 6.072, 12.921], [-14.405, 5.864, 13.008], [1.233, 3.186, 13.174], [-5.807, 3.581, 13.116], [-10.835, 8.327, 13.198], [-0.754, 1.054, 13.646], [-5.217, 6.332, 13.215], [-12.754, 6.069, 13.575], [-1.332, 5.713, 14.45], [-7.63, 5.403, 14.464], [-15.357, 4.977, 14.306], [-3.795, 4.569, 14.128], [-11.014, 4.459, 14.135], [-16.139, 9.479, 14.001], [-1.46, 5.972, 16.275], [-0.449, 8.499, 16.998], [-3.295, 8.223, 16.892], [-6.11, 7.901, 16.96], [-2.276, 10.761, 16.943], [-5.132, 10.412, 16.253], [-7.825, 10.183, 17.073], [-10.613, 9.91, 16.978], [-13.281, 9.681, 16.114], [-8.871, 7.639, 16.984], [-9.551, 12.443, 16.89], [-12.276, 12.18, 16.953], [-15.091, 11.77, 16.942], [1.3, 6.354, 16.959], [-14.001, 14.293, 17.046], [2.368, 8.868, 16.981], [-0.047, 5.442, 19.287], [1.029, 7.945, 19.306], [-1.788, 7.618, 19.282], [-4.57, 7.31, 19.265], [-0.725, 10.157, 19.289], [-3.544, 9.836, 19.276], [-6.29, 9.525, 19.308], [-9.108, 9.226, 19.328], [-11.913, 8.934, 19.279], [-5.265, 12.024, 19.3], [-8.073, 11.761, 19.312], [-10.846, 11.452, 19.288], [-13.639, 11.101, 19.279], [-16.441, 10.801, 19.309], [-12.584, 13.639, 19.331], [-15.394, 13.314, 19.318], [1.468, 4.815, 21.616], [2.514, 7.333, 21.616], [-0.281, 7.018, 21.616], [-3.075, 6.703, 21.616], [0.766, 9.535, 21.616], [-2.029, 9.221, 21.616], [-4.824, 8.906, 21.616], [-7.618, 8.591, 21.616], [-10.413, 8.277, 21.616], [-3.778, 11.424, 21.616], [-6.572, 11.109, 21.616], [-9.367, 10.794, 21.616], [-12.161, 10.48, 21.616], [-14.956, 10.165, 21.616], [-11.115, 12.997, 21.616], [-13.91, 12.682, 21.616], [-1.561, 6.074, 23.92], [-0.515, 8.591, 23.92], [-3.309, 8.277, 23.92], [-6.104, 7.962, 23.92], [-2.263, 10.794, 23.92], [-5.058, 10.479, 23.92], [-7.852, 10.165, 23.92], [-10.647, 9.85, 23.92], [-13.442, 9.535, 23.92], [-8.899, 7.647, 23.92], [-9.601, 12.368, 23.92], [-12.395, 12.053, 23.92], [-15.19, 11.738, 23.92], [1.234, 6.389, 23.92], [-14.144, 14.256, 23.92], [2.28, 8.906, 23.92]]}, "notes_on_the_results": {"warnings": ["The ceramic's top, from which the height is taken, is at its highest O, and 0.40 Å above the bare face's. Of the atoms in its outer 1 Å, 4 of 9 O have risen by 0.13 to 0.40 Å, 2 of 3 Pb have risen by 0.19 to 0.20 Å and 1 of 9 O has sunk by 0.30 Å. The rest have kept their heights within 0.1 Å.", "By PET-MAD's energies of known phases, these two would react, by 1.08 eV an atom. This is their contact before any new phase has grown."]}, "run_times": ["search of a film's placings with PET-MAD (136 atoms): 134 s on 16 vCPUs (Intel Xeon).", "r²SCAN+rVV10 relaxation of a slab, 5 runs (64 to 136 atoms): 158 to 988 s each on 16 vCPUs (AMD EPYC, Intel Xeon).", "r²SCAN+rVV10 levels of a slab (136 atoms): 66 s on 16 vCPUs (AMD EPYC)."]}